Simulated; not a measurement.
{"formula": "Ti4P3", "space_group": "I-43d", "property": "Raman spectrum", "method": {"name": "harmonic modes at Γ, from force constants by perturbation theory in r²SCAN", "program": "The DFT code, with our own scripts for the modes and their symmetries", "known_error": "In our tests on 8 metals, half of 23 measured Raman lines were met within 2.1%, but three were 13 to 15% off."}, "notes": ["Only a few kinds of bond are examined in naming a mode's motion, so it may also stretch others.", "The lines' areas aren't calculated.", "The k-points can move a metal's low modes far: in our tests a denser mesh raised one by half in one metal, and made a large imaginary one real in another."], "caution": "Some of these results are doubtful; see the notes after them.", "values": {"lines_allowed_by_symmetry": 9, "strongest_line_cm-1": null, "strongest_line_percent_of_area": null, "strongest_line_efficiency_1e-9_per_cm_per_sr": null, "total_efficiency_1e-9_per_cm_per_sr": null, "lines": [{"frequency_cm-1": 176, "symmetry": "A1", "kinetic_energy_and_motion": "Ti 100%"}, {"frequency_cm-1": 177, "symmetry": "T2", "kinetic_energy_and_motion": "Ti 82%, P 18%"}, {"frequency_cm-1": 209, "symmetry": "T2", "kinetic_energy_and_motion": "Ti 83%, P 17%"}, {"frequency_cm-1": 223, "symmetry": "E", "kinetic_energy_and_motion": "P 85%"}, {"frequency_cm-1": 239, "symmetry": "E", "kinetic_energy_and_motion": "Ti 90%"}, {"frequency_cm-1": 244, "symmetry": "E", "kinetic_energy_and_motion": "Ti 95%"}, {"frequency_cm-1": 260, "symmetry": "T2", "kinetic_energy_and_motion": "P 72%, Ti 28%; stretches Ti–P"}, {"frequency_cm-1": 374, "symmetry": "T2", "kinetic_energy_and_motion": "P 77%, Ti 23%; stretches Ti–P"}, {"frequency_cm-1": 389, "symmetry": "T2", "kinetic_energy_and_motion": "P 83%, Ti 17%; stretches Ti–P"}], "optical_modes_by_where_symmetry_allows_them": {"Raman": "A1 + 3E", "Raman and infrared": "5T2", "neither Raman nor infrared": "2A2 + 5T1"}}, "structure": {"cell": {"a": 7.412}, "sites": [["Ti", "16c", 0.0686, 0.0686, 0.0686], ["P", "12a", 0.375, 0, 0.25]], "relaxed_in": "r²SCAN", "starting_structure": "a measured one from the Crystallography Open Database"}, "ground_state": {"method": "r²SCAN", "program": "dft", "energy_above_hull_meV_per_atom": 39, "magnetic_order": "none"}, "notes_on_the_results": {"notes": ["In r²SCAN the crystal has no gap, so any laser would be in resonance.", "A separate calculation of its harmonic spectrum, by frozen waves, found no imaginary mode at its own wavevectors."]}, "run_times": {"this_property": ["r²SCAN DFPT Γ-point phonons with their ground state (14 atoms, 8×8×8 k-mesh): 7.8 min on 16 vCPUs (AMD EPYC)."]}}